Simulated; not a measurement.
{"conductor": "TaN (rock salt)", "space_group": "Fm-3m (225)", "shape": "a free-standing wire along [110]", "atoms_in_the_bare_cut's_repeat": "Ta12N12", "nominal_diameter_nm_at_r²SCAN's_lattice": 1.02, "series": ["The wires of TaN (rock salt) along [110]"], "about": "The ballistic conductance counts the channels that are open along the current, with the atoms at rest. It's the most that this perfect periodic structure could pass, with ideal contacts, and isn't a resistivity: a real line conducts far less once it's longer than a mean free path, and roughness can scatter its surface's states most.", "method": "Plane-wave PAW DFT in VASP, in r²SCAN, PBEsol and RPBE, at 450 eV, with the datasets N and Ta_pv, about 11 Å of vacuum and no dipole correction. The structure is r²SCAN's, and in PBEsol and RPBE it's scaled evenly to that method's own bulk volume, without being relaxed again. The self-consistent run, which gives the work function, has a Gaussian smearing of 0.06 eV, and k-points that span 60 Å or more. In its fixed potential we took the bands and their slopes at 60 k-points in r²SCAN, on a mesh that is 4 times as fine near the Fermi level. Our own script then continued each level linearly across its cell of that mesh, found the chemical potential at 300 K, and averaged the number of open channels over the electrons' energies. The bulk's values are calculated likewise, along the same direction. The nominal diameter and cross-section are those of a cylinder that holds the conductor's atoms at the bulk's mean volume for an atom. The excess energy is at 0 K, over as much of the bulk crystal as its atoms make. 1 fΩ m² is 10⁻¹⁵ Ω m², and one quantum is 77.5 µS.", "structure_found_by": "Of the round cuts of about this diameter through the crystal, we took the one that breaks the fewest bonds for its girth and keeps near the formula, by a count of bonds and not by DFT. It keeps r²SCAN's bulk lattice along its axis, in the shortest repeat. PBEsol relaxed all its atoms, both as cut and from a shaken start with no symmetry. The shaken one ended no lower, to within 8 meV, so r²SCAN then relaxed the other. Longer repeats and other packings weren't searched, so it needn't be the lowest form, and a real wire might reconstruct or break up. r²SCAN's relaxation has 0.1 eV of smearing, and k-points that span 80 Å or more. With those it also tried a start with parallel moments and one with mixed signs. The cell is 0.300 eV lower with moments, so it was relaxed again with them, and the other methods start from those. Each method's final run also started from larger moments, whose state is taken, with no further relaxation, if it's over 3 meV lower. r²SCAN was also searched again with its final run's settings, from parallel and mixed moments, and the lowest settled state is taken if it's over 3 meV lower, in that method alone and with no further relaxation. A gain of under 30 meV must also pass 3 meV on denser k-points. Another magnetic order may be lower still. We also relaxed it once more from the start that gave r²SCAN's second state, but that didn't end clearly lower, so it isn't used.", "tests": "Our sums gave free electrons' exact conductance within 1% in one, two and three dimensions, but they can miscount at a node or a small gap, usually upwards, unless the mesh there is very fine. Several metals' bulk conductances are within about 1% of those that a second code, our DFT code, gave by another method, and CoSi's and CuAl2's within 3%. A finer mesh moved most tested bulks' by at most about 1%. In six wires, of Cu, Ru, Mo, NiAl, CoSi and NbAs, a cutoff of 600 eV, 5 Å more vacuum or denser k-points in the self-consistent run moved r²SCAN's conductance by at most 1.3%, its excess energy by 0.2% and its work function by 0.09 eV (2%). Two other settings matter more. ", "lab_check": "The conductance hasn't been checked against measurements. The work functions missed our check, on 24 clean faces of ten elements, in films of 1.5 nm or more, against Derry, Kern and Worth's recommended values (as arXiv:1902.07811 quotes them). On average r²SCAN's were 0.28 eV (5.9%) off, PBEsol's 0.20 eV (4.2%) and RPBE's 0.41 eV (8.7%), mostly too low, where our mark was 5%. Their changes between faces were 38 to 43% off, against a mark of 35%, though about 89% had the right sign.", "doubts": ["Some of these results are doubtful; see the notes after them."], "results": {"r²SCAN": {"ballistic_conductance_along": {"[110]": {"in_quanta_of_2e2_over_h": 4.68, "per_area_of_the_cross_section_per_fOhm_m2": 0.441, "the_bulk's_per_fOhm_m2": 1.65, "over_the_bulk's": 0.268, "quanta_with_the_chemical_potential_shifted_by_eV": {"-0.2": 4.74, "-0.1": 4.86, "+0.1": 4.38, "+0.2": 5.78}, "percent_in_the_up_spin": 58, "conductivity_over_the_bulk's_if_all_states_had_one_lifetime": 0.174}}, "density_of_states_at_the_chemical_potential_per_eV_and_atom_of_the_conductor": 0.137, "the_bulk's_density_of_states": 0.388, "work_function_eV": 4.11, "excess_energy_eV_per_atom": 0.409, "excess_energy_per_nominal_surface_J_m2": 1.57, "another_state_of_the_spins": {"from": "larger starting moments", "the_cell's_energy_over_the_state_above_eV": -0.004, "moments_muB": {"least": -0.43, "most": 0.43, "sum": 0.01}, "check": "With k-points that span 150 Å, starting from larger moments lowered the cell by 2.18 meV at best, perhaps in another state. That is under 3 meV, so the relaxation's own state is kept.", "conductance_per_area_per_fOhm_m2": {"[110]": 0.356}}}, "PBEsol": {"lengths_scaled_by": 0.9947, "ballistic_conductance_along": {"[110]": {"in_quanta_of_2e2_over_h": 4.7, "per_area_of_the_cross_section_per_fOhm_m2": 0.448, "the_bulk's_per_fOhm_m2": 1.67, "over_the_bulk's": 0.269, "quanta_with_the_chemical_potential_shifted_by_eV": {"-0.2": 5.94, "-0.1": 5.09, "+0.1": 5.13, "+0.2": 6.64}, "percent_in_the_up_spin": 59, "conductivity_over_the_bulk's_if_all_states_had_one_lifetime": 0.149}}, "density_of_states_at_the_chemical_potential_per_eV_and_atom_of_the_conductor": 0.221, "the_bulk's_density_of_states": 0.391, "work_function_eV": 4.17, "excess_energy_eV_per_atom": 0.525, "excess_energy_per_nominal_surface_J_m2": 2.04, "moments_in_the_atoms'_spheres_muB": {"least": -0.02, "most": 0.35, "sum": 0.68}}, "RPBE": {"lengths_scaled_by": 1.0086, "ballistic_conductance_along": {"[110]": {"in_quanta_of_2e2_over_h": 4.67, "per_area_of_the_cross_section_per_fOhm_m2": 0.433, "the_bulk's_per_fOhm_m2": 1.62, "over_the_bulk's": 0.268, "quanta_with_the_chemical_potential_shifted_by_eV": {"-0.2": 5.62, "-0.1": 4.78, "+0.1": 4.99, "+0.2": 5.91}, "percent_in_the_up_spin": 57, "conductivity_over_the_bulk's_if_all_states_had_one_lifetime": 0.163}}, "density_of_states_at_the_chemical_potential_per_eV_and_atom_of_the_conductor": 0.18, "the_bulk's_density_of_states": 0.413, "work_function_eV": 3.99, "excess_energy_eV_per_atom": 0.342, "excess_energy_per_nominal_surface_J_m2": 1.29, "moments_in_the_atoms'_spheres_muB": {"least": -0.04, "most": 0.4, "sum": 0.74}}, "PBEsol+SOC": {"no_result": "It's magnetic in PBEsol, and we added spin–orbit coupling only where there are no moments."}}, "agreement_on_the_conductance_per_area": {"[110]": {"range_across_methods_as_percent_of_their_mean": 3, "it_is": "below the bulk's in every method"}}, "inside_the_wire": {"about": "In r²SCAN. The shares of the conductance along [110] weigh each state by its projections on the atoms' spheres, which favour d orbitals.", "a_bond_joins_atoms_of_the_ideal_cut_within_A": 2.64, "percent_of_the_bulk's_bonds_lost": 21, "mean_change_in_a_bond's_length_percent": -0.7, "widest_distance_across_between_nuclei_A": 9.4, "percent_of_atoms_that_lost_a_bond": 58, "percent_of_the_conductance_on_those": 63}, "structure_in_r²SCAN": {"repeat_A": [[3.111, 0.0, 0.0]], "currents'_directions": {"[110]": [1.0, 0.0, 0.0]}, "atoms_A": [["Ta", 0.0, 4.122, 8.193], ["N", 0.0, 6.0, 9.521], ["N", 1.555, 5.215, 6.995], ["N", 1.556, 3.355, 9.621], ["Ta", 1.556, 5.14, 10.907], ["Ta", 1.555, 7.021, 8.25], ["N", 0.0, 2.223, 6.85], ["Ta", 0.002, 2.096, 11.06], ["Ta", -0.002, 6.151, 5.329], ["Ta", 1.556, 1.77, 8.344], ["Ta", 1.555, 3.481, 5.926], ["N", 0.0, 4.049, 11.962], ["N", -0.001, 7.652, 6.871], ["Ta", 0.0, 7.708, 10.728], ["N", 1.556, 7.215, 12.166], ["N", 1.555, 8.901, 9.786], ["N", -0.001, 4.247, 4.779], ["N", 0.001, 0.944, 9.448], ["N", 1.554, 7.035, 4.569], ["N", 1.557, 1.673, 12.147], ["Ta", 0.0, 5.974, 13.021], ["Ta", 0.0, 9.294, 8.332], ["Ta", 1.556, 3.55, 13.336], ["Ta", 1.555, 8.781, 5.942]], "their_moments_muB": [0.0, 0.0, 0.0, 0.0, 0.0, 0.0, 0.0, 0.0, 0.0, 0.0, 0.0, 0.0, 0.0, 0.0]}, "notes_on_the_results": {"doubts": ["Ideal rock-salt TaN, our reference, is unstable: the interior of its thicker (100) and (110) films relaxed away from it. Such a distortion may be part of this wire's differences from the bulk.", "It has moments in r²SCAN, unlike the bulk in these runs. r²SCAN tends to overestimate a metal's moments, so they may be too large or spurious.", "In r²SCAN two starts ended in different states of the spins. "]}, "run_times": ["r²SCAN relaxation of a bulk crystal, in VASP, 2 runs (2 atoms): 19 to 34 s each on 16 vCPUs (AMD EPYC, Intel Xeon).", "r²SCAN bands of a bulk crystal, in VASP (2 atoms): 285 s on 16 vCPUs (Intel Xeon).", "PBEsol relaxation of a bulk crystal, in VASP, 2 runs (2 atoms): 20 to 42 s each on 16 vCPUs (AMD EPYC, Intel Xeon).", "PBEsol bands of a bulk crystal, in VASP (2 atoms): 101 s on 16 vCPUs (Intel Xeon).", "RPBE relaxation of a bulk crystal, in VASP, 2 runs (2 atoms): 15 to 23 s each on 16 vCPUs (AMD EPYC).", "RPBE bands of a bulk crystal, in VASP (2 atoms): 81 s on 16 vCPUs (AMD EPYC).", "PBEsol bands with spin–orbit coupling of a bulk crystal, in VASP (2 atoms): 402 s on 16 vCPUs (Intel Xeon).", "PBEsol relaxation of a wire, in VASP, 2 runs (24 atoms): 444 to 790 s each on 32 vCPUs (AMD EPYC).", "r²SCAN relaxation of a wire, in VASP, 2 runs (24 atoms): 1,131 to 1,421 s each on 32 vCPUs (AMD EPYC).", "r²SCAN single point of a wire, in VASP, 8 runs (24 atoms): 498 to 1,818 s each on 32 vCPUs (AMD EPYC, Intel Xeon).", "r²SCAN bands of a wire, in VASP, 3 runs (24 atoms): 1,476 to 4,457 s each on 32 vCPUs (AMD EPYC).", "r²SCAN single point of a bulk crystal, in VASP (2 atoms): 107 s on 16 vCPUs (AMD EPYC).", "PBEsol bands of a wire, in VASP (24 atoms): 1,058 s on 32 vCPUs (Intel Xeon).", "PBEsol single point of a wire, in VASP (24 atoms): 363 s on 32 vCPUs (Intel Xeon).", "PBEsol single point of a bulk crystal, in VASP (2 atoms): 21 s on 16 vCPUs (Intel Xeon).", "RPBE bands of a wire, in VASP (24 atoms): 1,508 s on 32 vCPUs (AMD EPYC).", "RPBE single point of a wire, in VASP (24 atoms): 219 s on 32 vCPUs (AMD EPYC).", "RPBE single point of a bulk crystal, in VASP (2 atoms): 19 s on 16 vCPUs (AMD EPYC).", "r²SCAN relaxation and then bands of a wire, in VASP (24 atoms): 3,927 s on 32 vCPUs (AMD EPYC)."]}